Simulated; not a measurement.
{"molecule": "InMe3(CO)", "what": "The cross section and rate for the ionisation of carbonyltrimethylindium by electrons, with its polarisability, in the gas", "formula": "C4H9InO", "ligands": {"Me": "methyl", "CO": "carbonyl"}, "about": "Each species is calculated as one molecule in vacuum, in its lowest form found. Molecules are chosen to fill series, and some have never been made.", "series": ["The ions of MMe3(CO), in the gas", "The ions of In(CO)X3, in the gas", "The ions of InMe3L (L neutral), in the gas"], "method": {"structure": "The lowest form found of the neutral, a singlet, from starts that the learned potential OrbMol-v2 proposed. It was relaxed in ωB97X-D3(BJ), in PySCF.", "cross_section": "The binary-encounter-Bethe (BEB) model of Kim and Rudd (Phys. Rev. A 50, 3954), a formula with no fitted constant, on the binding and kinetic energies of Hartree–Fock orbitals from PySCF 2.15.1. Those are in def2-TZVP. The level with the largest share (100%) of the orbital that ωB97X-D3(BJ)'s ion lacks is moved to ωB97M-V's vertical ionisation energy, as is any that lies above that, and the others keep Hartree–Fock's energies, which are often too deep. The rates depend strongly on those levels, so they're rougher than the peak. It's the total over all the ions that a collision gives, but leaves out excitation followed by autoionisation. Orbitals of like energies are listed together. Atoms beyond Ne have that basis uncontracted, and SBKJC core potentials, after Huo and Kim (Chem. Phys. Lett. 319, 576). Ionisation from those cores is left out.", "on_G₀W₀'s_levels": "The same sum, on ωB97X-D3(BJ)'s orbitals in that basis, with their binding energies from PySCF's G₀W₀ (density-fitted, by analytic continuation), and with no level moved. Each estimates a band of the photoelectron spectrum, without spin–orbit coupling, though beyond about 20 eV a real band often breaks up into satellites. Levels that DFT puts deeper than 40 eV only keep DFT's energies, and are marked so. A level's make-up is Löwdin's, in the free atoms' orbitals.", "dipole_and_polarisability": "ωB97M-V without its VV10 term, in PySCF, with all electrons in x2c-TZVPPall and diffuse functions. The polarisability is the electronic part alone, from the dipole in small static fields."}, "checks_against_measurements": ["On 13 measured peak cross sections of main-group molecules (etchants, CO2 and halides of Si, Ga, Ge and Sn), BEB on Hartree–Fock's levels is off by a mean of 1.54 Å² (20.6%), and it misses the limits that were set beforehand (20% in values, 50% in their differences, and 85% of those with the right sign). Its mean signed error is -9.8%, and its largest is 3.71 Å². Its differences between related molecules are 38% off, and 10 of the 11 that are clearly not zero have the right sign. On those 13, BEB on G₀W₀'s levels is off by 22.7%, and misses the limits too. On 7 more (alcohols, oxides of nitrogen and C2H2), which are too few to judge, the two are off by 12.5% and 20.6%, or 16.1% and 19.5% with a rough value for SiMe4.", "The rates, and the cross sections away from the peak, aren't checked.", "On 240 measured photoelectron bands up to 20 eV, of 50 small closed-shell molecules with no metal (matched in order), G₀W₀ is off by a mean of 0.24 eV (1.6%) and at most 1.0 eV, which passes the limit of 3% that was set beforehand. On 58 measured first bands of closed shells, many with heavy atoms, G₀W₀ is off by a mean of 0.15 eV (1.3%) and at most 0.5 eV, which passes the limit of 3% that was set beforehand. Radicals' aren't checked.", "On 16 measured polarisabilities (of hydrides, halides, three metallocenes and OsO4), ωB97M-V is off by a mean of 0.31 Å³ (3.6%), which passes the limit of 6% that was set beforehand, as do its trends. It had no case like this one, so this counts as unchecked."], "vertical_ionisation_energy_eV": {"ωB97M-V": 8.9, "PBE0-D3(BJ)": 8.64, "r²SCAN-D4": 8.49, "B2GP-PLYP-D3(BJ)": 8.77, "CCSD(T)": 8.9}, "Hartree–Fock_orbitals_[binding_eV,kinetic_eV,electrons]": [[9.6, 31.6, 4, "moved to the ionisation energy"], [13.0, 28.1, 2], [14.3, 25.4, 12], [16.9, 39.6, 2], [18.3, 54.2, 4], [22.7, 72.3, 2], [24.0, 42.4, 4], [24.5, 38.2, 2], [27.1, 116.0, 10], [42.3, 78.8, 2], [96.3, 89.6, 6], [143.6, 59.7, 2], [305.9, 436.0, 8], [563.2, 794.4, 2]], "BEB_cross_section_Å²": {"10 eV": 0.389, "12 eV": 1.11, "15 eV": 2.42, "20 eV": 5.81, "30 eV": 10.7, "50 eV": 15.1, "70 eV": 16.1, "100 eV": 15.7, "200 eV": 12.7, "500 eV": 7.67, "1000 eV": 4.71}, "its_peak": {"eV": 76, "Å²": 16.1}, "BEB_rate_coefficient_for_Maxwellian_electrons_m³_per_s": {"kT = 2 eV": {"value": 5.5e-16, "with_the_methods'_highest_and_lowest_ionisation_energies": [5.5e-16, 7.1e-16]}, "kT = 3 eV": {"value": 3.8e-15, "with_the_methods'_highest_and_lowest_ionisation_energies": [3.8e-15, 4.4e-15]}, "kT = 5 eV": {"value": 2.2e-14, "with_the_methods'_highest_and_lowest_ionisation_energies": [2.2e-14, 2.4e-14]}, "kT = 10 eV": {"value": 1.1e-13, "with_the_methods'_highest_and_lowest_ionisation_energies": [1.1e-13, 1.2e-13]}}, "on_G₀W₀'s_levels": {"G₀W₀_levels_[binding_eV,kinetic_eV,electrons,make-up]": [[9.1, 32.9, 4, "76% C 2p"], [12.3, 31.5, 2, "53% C 2p, 23% In 5s"], [13.4, 26.0, 12, "58% C 2p, 38% H 1s"], [15.4, 38.9, 2, "36% C 2p, 35% C 2s"], [17.6, 55.7, 4, "71% O 2p, 26% C 2p"], [20.5, 73.1, 2, "62% O 2p, 21% O 2s"], [21.1, 47.8, 4, "42% C 2s, 35% H 1s"], [21.5, 42.5, 2, "44% C 2s, 35% H 1s"], [23.4, 104.8, 4, "84% In 4d"], [23.5, 116.4, 6, "95% In 4d"], [36.5, 80.0, 2, "58% O 2s"], [84.1, 89.9, 6, "100% In 4p", "DFT's"], [127.3, 60.5, 2, "98% In 4s", "DFT's"], [279.9, 435.5, 8, "99% C 1s", "DFT's"], [526.6, 793.7, 2, "100% O 1s", "DFT's"]], "BEB_cross_section_Å²": {"10 eV": 0.309, "12 eV": 0.983, "15 eV": 2.75, "20 eV": 6.46, "30 eV": 12.0, "50 eV": 16.6, "70 eV": 17.6, "100 eV": 17.2, "200 eV": 13.9, "500 eV": 8.33, "1000 eV": 5.11}, "its_peak": {"eV": 75, "Å²": 17.6}, "BEB_rate_coefficient_for_Maxwellian_electrons_m³_per_s": {"kT = 2 eV": 5.4e-16, "kT = 3 eV": 3.9e-15, "kT = 5 eV": 2.4e-14, "kT = 10 eV": 1.2e-13}, "agreement": "Its first level, at 9.06 eV, is 1% above ωB97M-V's vertical ionisation energy without its spin–orbit shift. Its peak is 9% above that on Hartree–Fock's levels, and its rate at kT = 3 eV is 4% above theirs."}, "in_ωB97M-V": {"dipole_moment_D": 1.14, "mean_polarisability_Å³": 13.7}, "atoms_in_ωB97X-D3(BJ)_Å": "In 0.000 0.000 0.000; C 1.254 -0.383 -1.714; H 2.246 0.075 -1.567; H 0.825 0.047 -2.633; H 1.409 -1.462 -1.870; C 0.083 -1.318 1.707; H 0.903 -1.014 2.378; H -0.850 -1.284 2.290; H 0.272 -2.360 1.405; C -1.110 1.846 0.123; H -0.483 2.636 0.569; H -2.005 1.739 0.756; H -1.425 2.198 -0.872; C -2.132 -1.347 -1.135; O -2.994 -1.886 -1.618", "run_times": ["ωB97X-D3(BJ) relaxations of a neutral species, with its vibrations, and its single points in four functionals and with spin–orbit coupling, and its ions at that structure, its Hartree–Fock orbitals and its dipole in small fields, in PySCF (15 atoms): 463 s on 8 vCPUs (Intel Xeon).", "ωB97X-D3(BJ) single points of a neutral and its cation, with the neutral's Hartree–Fock orbitals and G0W0 levels, in PySCF (15 atoms): 72 s on 8 vCPUs (AMD EPYC)."]}